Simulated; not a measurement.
{"formula": "Mn3ZnN", "space_group": "Pm-3m", "property": "Bader charges", "method": {"name": "r²SCAN, with Bader's analysis of the density", "program": "our DFT code", "known_error": "In our tests on over 100 crystals, our DFT code's and VASP's mean charges of an element differed by 0.01 e in the median, and by about 0.3 e at most, in perchlorates, where our DFT code's match a calculation with all the electrons."}, "notes": ["A Bader charge is not an oxidation state: in a salt it's usually smaller, and in an alloy it also counts how the atoms share the space.", "Our own script averages the atoms' charges, and gives any maximum of the density on a bond between two like atoms of a non-metal or metalloid to those atoms.", "Electrons between the atoms, as in an electride, count as an atom's unless the density has a maximum there.", "The remaining notes are on the crystal's structure and ground state.", "r²SCAN can give a metal moments that are too large, or that the real one lacks, and can choose the wrong order.", "r²SCAN's large moments on Mn made several metals' volumes over 5% too large in our tests."], "caution": "The crystal's structure or ground state is in some doubt; see the notes after the results.", "values": {"mean_charges_e": {"Mn": 0.71, "Zn": -0.46, "N": -1.68}, "mean_basin_volumes_Å3": {"Mn": 11.7, "Zn": 16.4, "N": 9.6}}, "structure": {"cell": {"a": 3.942}, "sites": [["Mn", "3c", 0, 0.5, 0.5], ["Zn", "1a", 0, 0, 0], ["N", "1b", 0.5, 0.5, 0.5]], "relaxed_in": "r²SCAN", "starting_structure": "a measured one from the Crystallography Open Database"}, "ground_state": {"method": "r²SCAN", "program": "our DFT code", "energy_above_hull_meV_per_atom": 0, "magnetic_order": "antiferromagnetic"}, "notes_on_the_results": {"notes": ["The remaining notes are on the crystal's structure and ground state.", "In its magnetic order, a distortion strains the crystal by up to 1.1% and shifts atoms by up to 0.04 Å, which is averaged out in the structure that is given."]}, "run_times": {"this_property": ["Our DFT code, r²SCAN single point with Bader charges (20 atoms, 512 k-points, spin-polarised): 1.7 min on 16 vCPUs (Intel Xeon)."]}}